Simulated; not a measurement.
{"formula": "HfNi15Zn4", "space_group": "P4/mmm", "property": "relaxed structure and formation energy", "method": {"name": "r²SCAN", "program": "dft", "known_error": "On magnetic metals in our tests, it missed measured formation enthalpies by 0.08 eV per atom and volumes by 2% on average. Its competing phases and elements may have used any of our builds. Put on one zero, their energies agreed within 0.13 meV per atom in nine of ten, but about one magnetic run in fifty ended in another state."}, "notes": ["A learned potential took the relaxation's first steps, and DFT finished it. No distortion of lower symmetry was looked for, except any that an order of spins or orbitals brings, so the crystal may be unstable against one.", "The values with spin–orbit coupling rest on a further run, with no atom moved and the spins started along c. All the others leave it out.", "The hull is built from a list of measured and predicted phases of these elements, in the same method. Most of those were relaxed by a learned potential and then loosely by DFT, which in a few left the potential's cell as it was.", "In our tests the cohesive energies of 22 transition metals missed by 0.4 eV per atom on average, and a compound carries its elements' errors in proportion.", "The states at the Fermi level are averaged over about 0.1 eV.", "A label such as Ni1 counts that element's sites, in the structure's order.", "The formation energy is relative to hcp Hf, ferromagnetic fcc Ni and hcp Zn.", "Our list of phases has no other structure of this formula, so none was compared.", "r²SCAN can give a metal moments that are too large, or that the real one lacks, and can choose the wrong order."], "caution": "Some of these results are doubtful; see the notes after them.", "structure": {"cell": {"a": 3.59, "c": 17.603}, "sites": [["Hf", "1a", 0, 0, 0], ["Ni", "1c", 0.5, 0.5, 0], ["Ni", "2e", 0, 0.5, 0.5], ["Ni", "2h", 0.5, 0.5, 0.2056], ["Ni", "2h", 0.5, 0.5, 0.4022], ["Ni", "4i", 0, 0.5, 0.1081], ["Ni", "4i", 0, 0.5, 0.3039], ["Zn", "2g", 0, 0, 0.2066], ["Zn", "2g", 0, 0, 0.4019]], "relaxed_in": "r²SCAN", "before_relaxation": {"source": "a calculated one from the Alexandria database", "space_group": "P4/mmm", "cell": {"a": 3.628, "c": 17.874}, "sites": [["Hf", "1a", 0, 0, 0], ["Ni", "1c", 0.5, 0.5, 0], ["Ni", "2e", 0, 0.5, 0.5], ["Ni", "2h", 0.5, 0.5, 0.2048], ["Ni", "2h", 0.5, 0.5, 0.402], ["Ni", "4i", 0, 0.5, 0.1069], ["Ni", "4i", 0, 0.5, 0.3035], ["Zn", "2g", 0, 0, 0.2057], ["Zn", "2g", 0, 0, 0.4016]]}}, "values": {"formation_energy_eV_per_atom": -0.178, "energy_above_hull_meV_per_atom": 23, "cohesive_energy_eV_per_atom": 4.28, "band_gap_eV": 0.0, "states_at_fermi_level_per_eV_per_atom": 0.61, "unenhanced_sommerfeld_coefficient_mJ_per_K2_per_mol_of_atoms": 1.43, "density_g_per_cm3": 9.66, "volume_Å3_per_atom": 11.34, "magnetic_order": "ferromagnetic", "kind_of_order_is_decided_in_this_method": false, "net_moment_μB_per_formula_unit": 5.84, "formation_energy_with_spin_orbit_eV_per_atom": -0.179, "band_gap_with_spin_orbit_eV": 0.0, "states_at_fermi_level_with_spin_orbit_per_eV_per_atom": 0.61, "dimensions_of_bonding": 3, "is_polar": false, "nearest_neighbours_Å": {"Ni–Ni": 2.48, "Ni–Zn": 2.48, "Hf–Ni": 2.54}, "neighbours": {"Hf": "12 Ni (4 at 2.54 and 8 at 2.62 Å) [cuboctahedron]", "Ni1": "4 Hf at 2.54 Å and 8 Ni at 2.62 Å [cuboctahedron]", "Ni2, Ni3 and Ni4": "8 Ni at 2.48 to 2.54 Å and 4 Zn at 2.49 to 2.54 Å [cuboctahedron]", "Ni5": "8 Ni (2 at 2.48, 4 at 2.54 and 2 at 2.62 Å), 2 Zn at 2.50 Å and 2 Hf at 2.62 Å [cuboctahedron]", "Ni6": "4 Zn (2 at 2.48 and 2 at 2.49 Å) and 8 Ni (4 at 2.49 and 4 at 2.54 Å) [cuboctahedron]", "Zn1 and Zn2": "12 Ni at 2.48 to 2.54 Å [cuboctahedron]"}, "shortest_distances_of_other_pairs_Å": {"Zn–Zn": 3.44, "Hf–Hf": 3.59, "Hf–Zn": 3.64}, "lowest_mixture_of_other_formulas": [{"formula": "NiZn", "space_group": "P4/mmm", "share_of_atoms": 0.4, "formation_energy_eV_per_atom": -0.254, "structure_is_from": "the Materials Project"}, {"formula": "Ni", "share_of_atoms": 0.4}, {"formula": "HfNi3", "space_group": "R-3m", "share_of_atoms": 0.2, "formation_energy_eV_per_atom": -0.498, "structure_is_from": "the Materials Project"}], "energy_above_that_mixture_meV_per_atom": 23}, "notes_on_the_results": {"notes": ["The relaxed crystal is itself among the listed phases, one from Alexandria.", "The magnetic order is undecided, since the lowest states are too close to rank with confidence."]}, "run_times": {"relaxation_and_ground_state": ["The learned potential PET-OMat, first guess at the structure, which DFT may not use (20 atoms): 10 s on 4 vCPUs (AMD EPYC).", "r²SCAN single point, 17 runs (20 atoms): from 33 s (144 k-points, light settings) to 91 s (144 k-points, spin-polarised, light settings) on 4 vCPUs (Intel Xeon), summing to 15 min.", "r²SCAN single point, 19 runs (spin-polarised): from 16 s (20 atoms, 196 k-points, light settings) to 3.5 min (40 atoms, 484 k-points) on 16 vCPUs, summing to 25 min.", "r²SCAN relaxation (20 atoms, 200 k-points, spin-polarised, 6 steps): 55 s on 16 vCPUs (Intel Xeon).", "r²SCAN single point, 8 runs (40 atoms, spin-polarised, light settings): from 8.8 min to 39 min (both of those: 81 k-points) on 32 vCPUs, summing to 3.1 h.", "r²SCAN single point, 3 runs (40 atoms, spin-polarised, light settings): from 3.4 min (81 k-points) to 6.9 min (72 k-points) on 16 vCPUs, summing to 15 min.", "r²SCAN single point, with its SCF unconverged, 2 runs (40 atoms, spin-polarised, light settings): 7.4 min (81 k-points) and 9.7 min (72 k-points) on 16 vCPUs (Intel Xeon).", "r²SCAN single point with band energies (20 atoms, 968 k-points, bands at 124 k-points, spin-polarised): 1.7 min on 16 vCPUs (Intel Xeon).", "r²SCAN single point with density of states (20 atoms, 98 k-points, 784-point k-mesh for the density of states, spin-polarised): 45 s on 16 vCPUs (Intel Xeon).", "r²SCAN+SOC single point with density of states (20 atoms, 98 k-points, 784-point k-mesh for the density of states): 3.1 min on 16 vCPUs (Intel Xeon).", "Together these used 116 vCPU-hours."]}}